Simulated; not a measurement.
{"formula": "Fe5Ge2", "space_group": "C2/m", "property": "magnetic moments under pressure", "method": {"name": "r²SCAN, from cells of slightly less and more volume with the shape and atoms relaxed, at 0 K", "program": "dft", "known_error": "In our tests of r²SCAN on three strongly magnetic metals, the net moment's fall with pressure was within 12% of the measured one in two of them, but three times too small in YFe₂, and in 29 crystals whose d ln m/d ln V was 1 or more, another meta-GGA found no magnetic order in half, and typically differed by a factor of two in the rest."}, "notes": ["The remaining notes are on the crystal's structure and ground state.", "r²SCAN puts the magnetic metals Cr, Fe and Co too low in energy beside many of their compounds, so one that has been made can seem unstable, most of all where that element is among its competing phases.", "r²SCAN can give a metal moments that are too large, or that the real one lacks, and can choose the wrong order."], "values": {"log_moment_slope_with_log_volume": 0.69, "hydrostatic_bulk_modulus_GPa": 141}, "structure": {"cell": {"a": 8.441, "b": 3.205, "c": 6.479, "beta": 93.85}, "sites": [["Fe", "2a", 0, 0, 0], ["Fe", "4i", 0.1408, 0, 0.428], ["Fe", "4i", 0.2955, 0, 0.86], ["Ge", "4i", 0.4175, 0, 0.2769]], "relaxed_in": "r²SCAN", "starting_structure": "a calculated one from the Alexandria database"}, "ground_state": {"method": "r²SCAN", "program": "dft", "energy_above_hull_meV_per_atom": 59, "magnetic_order": "ferromagnetic"}, "notes_on_the_results": {"notes": ["With 2% less and more volume (steps of 0.02 in ln V), and the shape and atoms relaxed, in the same magnetic order, the pressure changes by +2.96 and −2.69 GPa, which is a bulk modulus of 141 GPa. Each 1% of volume changes a by 0.30%, b by 0.28% and c by 0.40%, and the angles too.", "The integral of the spin density's size, which is 2.07 μB per atom, changes by −1.38% when squeezed and by +1.38% when stretched, so d ln m/d ln V is 0.69. The net moment changes by −0.181 and +0.183 μB per formula unit."]}, "run_times": {"this_property": ["r²SCAN relaxation in a fixed cell, 9 runs (7 atoms, 1,024 k-points, spin-polarised): from 26 s (2 steps) to 60 s (4 steps) on 16 vCPUs (Intel Xeon), summing to 6.5 min."]}}